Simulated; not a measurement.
{"formula": "TaFeSi", "space_group": "P-62m", "property": "plasma frequency and Fermi velocity", "method": {"name": "r²SCAN", "program": "The DFT code and BoltzTraP2 26.3.1", "known_error": "In our tests on 28 metals, its plasma frequencies missed the measured ones by 13% in the median and were mostly too high, most of all in the magnets Fe and FeSn, at 1.7 and 2.6 times the measured."}, "notes": ["BoltzTraP2 interpolated the bands from 390 irreducible k-points. The sums over the Fermi surface are at 300 K, without spin–orbit coupling. The plasma frequency is Drude's, unscreened. All electrons are taken to have one mean free path λ, which isn't calculated. Correlations that make electrons heavier are left out.", "These are the figures of the magnetic order that is given, and can change much with that order.", "The remaining notes are on the crystal's structure and ground state.", "r²SCAN puts the magnetic metals Cr, Fe and Co too low in energy beside many of their compounds, so one that has been made can seem unstable, most of all where that element is among its competing phases.", "r²SCAN can give a metal moments that are too large, or that the real one lacks, and can choose the wrong order."], "caution": "The crystal's structure or ground state is in some doubt; see the notes after the results.", "structure": {"cell": {"a": 6.369, "c": 3.49}, "sites": [["Ta", "3f", 0.4108, 0, 0], ["Fe", "3g", 0.7483, 0, 0.5], ["Si", "1a", 0, 0, 0], ["Si", "2d", "1/3", "2/3", 0.5]], "relaxed_in": "r²SCAN", "starting_structure": "a calculated one from the Open Quantum Materials Database"}, "values": {"plasma_frequency_eV": 1.88, "rms_fermi_velocity_1e5_m_per_s": 2.08, "resistivity_times_mean_free_path_1e-16_ohm_m2": 30.7, "lowest_plasma_frequency_eV": 1.41, "highest_plasma_frequency_eV": 2.59, "resistivity_times_mean_free_path_along_best_axis_1e-16_ohm_m2": 17.0, "resistivity_times_mean_free_path_along_worst_axis_1e-16_ohm_m2": 51.1}, "ground_state": {"method": "r²SCAN", "program": "dft", "energy_above_hull_meV_per_atom": 8, "magnetic_order": "antiferromagnetic"}, "notes_on_the_results": {"notes": ["The plasma frequency is 1.41 eV in the ab plane and 2.59 along c, with a root mean square of 1.88. On their own k-mesh, these sums have 0.43 states per eV and atom at the Fermi level.", "The resistivity times λ is 51.1 × 10⁻¹⁶ Ω m² in the ab plane and 17.0 along c, with a harmonic mean of 30.7.", "The remaining notes are on the crystal's structure and ground state.", "The crystal lies 8 meV per atom above another structure of this formula, one from the Materials Project in space group Pnma.", "A non-collinear magnetic order, of which none was calculated, is likely to be lower.", "In its magnetic order, a distortion shifts atoms by up to 0.02 Å, which is averaged out in the structure that is given."]}, "run_times": {"this_property": ["r²SCAN single point with band energies, 5 runs (18 atoms, 360 k-points, spin-polarised): from 36 s (bands at 66 k-points) to 1.9 min (bands at 320 k-points) on 16 vCPUs (AMD EPYC), summing to 6.7 min.", "BoltzTraP2, band interpolation and Boltzmann transport, 3 runs (18 atoms, 18 bands): from 5 s (66 irreducible k-points) to 5 s (390 irreducible k-points) on 4 vCPUs (AMD EPYC), summing to 15 s.", "Together these used 1.8 vCPU-hours."]}}